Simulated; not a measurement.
{"formula": "Sn2P2S6", "space_group": "Pc", "property": "an insulator's optical gap, which is its quasiparticle gap less the exciton's binding", "method": {"name": "G₀W₀ with the Bethe–Salpeter equation, starting from the crystal as relaxed in r²SCAN", "program": "dft", "as_run": ["Optical gap by G₀W₀ and the Bethe–Salpeter equation, in the DFT code, from r²SCAN's states on its structure from r²SCAN. Spin–orbit coupling, phonons and the ions' screening are left out."], "by_quantity": ["optical gap: G₀W₀ and the Bethe–Salpeter equation, for the lowest exciton, which may be dark or indirect; estimated for the indirect exciton, with the direct one at 3.11 eV"], "in_general": "The lowest singlet exciton's binding energy is taken off G₀W₀'s gap from r²SCAN, which copper can make 1 eV too low. Spin–orbit coupling, phonons and the ions' screening are left out. The result missed 45 measured optical gaps above 3 eV by 0.4 eV on average, against HSE06's 0.8. It was 0.3 eV too high in d⁰ and f⁰ oxides under 5 eV, probably partly because our basis is incomplete, and averaged 0.3 too low above 5 eV. The DFT code calculates the quasiparticle levels and solves the equation. Our own scripts extrapolate both in k-points and basis, subtract the binding from the gap, and use the Wannier–Mott formula for an exciton that is too wide.", "caveats": ["No parameter was fitted to measurement, but r²SCAN is G₀W₀'s usual start here because it came nearest to measured gaps in tests, which may have included this crystal."]}, "notes": ["Optical gap by G₀W₀ and the Bethe–Salpeter equation, in the DFT code, from r²SCAN's states on its structure from r²SCAN. Spin–orbit coupling, phonons and the ions' screening are left out."], "structure": {"cell": {"a": 6.601, "b": 7.577, "c": 11.885, "beta": 123.88}, "sites": [["Sn", "2a", 0, 0.1042, 0], ["Sn", "2a", 0.4599, 0.3623, 0.5175], ["P", "2a", 0.08, 0.3628, 0.6414], ["P", "2a", 0.3289, 0.1435, 0.7708], ["S", "2a", 0.101, 0.0527, 0.2494], ["S", "2a", 0.3121, 0.4507, 0.1524], ["S", "2a", 0.4889, 0.0681, 0.6723], ["S", "2a", 0.5569, 0.2309, 0.9612], ["S", "2a", 0.8575, 0.2513, 0.4562], ["S", "2a", 0.905, 0.4525, 0.726]], "relaxed_in": "r²SCAN", "starting_structure": "a measured one from the Crystallography Open Database"}, "values": {"optical_gap_by_G₀W₀_and_the_Bethe–Salpeter_equation_in_eV": "3.02 (estimated for the indirect exciton, with the direct one at 3.11 eV)", "energy_of_the_lowest_direct_exciton_by_G₀W₀_and_the_Bethe–Salpeter_equation_in_eV": 3.11, "excess_of_the_least_direct_gap_over_the_band_gap_by_G₀W₀_before_the_exciton_in_eV": 0.09, "binding_energy_of_the_exciton_that_the_optical_gap_counts_in_eV": 0.24, "band_gap_by_G₀W₀_before_the_exciton_in_eV": 3.26, "is_found_to_have_a_dark_or_weak_lowest_exciton_with_no_bright_line_within_0.4_eV_(counted_as_no_if_its_brightness_isn't_calculated)": false}, "notes_on_the_results": {"notes": ["Band gap by G₀W₀: 3.26 eV, indirect, from a point near k = (0.07, 0.3, −0.07) to a point near k = (0.5, 0.21, −1). The least direct gap is 3.35 eV, at the zone-boundary point k = (0.5, 0, −1). Here k is in the reciprocal axes of the conventional cell.", "On r²SCAN's bands, all moved by one shift, the equation binds the lowest singlet exciton by 0.24 eV below the least direct gap, with an electronic permittivity of 5.89 in the random-phase approximation, after numerical corrections to the 0.26 and 0.25 eV that meshes of 36 and 54 k-points give. G₀W₀'s own levels, by a run on a coarse mesh, hardly change that.", "The lowest singlet is weak, with an oscillator strength of about 0.04 per nm³, under the 0.1 that counts as bright. It sets the optical gap all the same, since it can still absorb a little, by itself or with a phonon. The first bright line lies about 116 meV above it.", "Optical gap: 3.02 eV, with a numerical error of about 0.06 eV. That is an estimate of the indirect exciton's energy. Only the direct exciton is calculated, which lies at 3.11 eV, and the indirect one is taken to be bound as strongly. Light makes an indirect exciton only with a phonon, so absorption begins weakly.", "Spin–orbit coupling narrows r²SCAN's gap by 0.04 eV, which isn't included."], "on_the_method": {"caveats": ["Optical gap: 3.02 eV, with a numerical error of about 0.06 eV. That is an estimate of the indirect exciton's energy."], "uncertainty_of_the_calculation": {"optical gap": "0.06 eV"}}}, "run_times": {"this_calculation": ["G₀W₀@r²SCAN quasiparticle energies with their ground state, 3 runs (20 atoms): from 46 s (2 k-points, 2,465 bands, 165 eV screening cutoff) to 2.9 min (16 k-points, 1,195 bands, 100 eV screening cutoff) on 16 vCPUs, summing to 4.7 min.", "G₀W₀@r²SCAN quasiparticle energies with their ground state, 2 runs (20 atoms, 2 k-points): 28 s (1,195 bands, 100 eV screening cutoff) and 47 s (1,296 bands, 105 eV screening cutoff) on 4 vCPUs (Intel Xeon).", "G₀W₀@r²SCAN quasiparticle energies with their ground state (20 atoms, 2 k-points, 4,788 bands, 260 eV screening cutoff): 1.8 min on 60 vCPUs (Intel Xeon).", "r²SCAN single point with band energies, 2 runs (20 atoms, 24 k-points): 16 s (bands at 4 k-points) and 17 s (bands at 2 k-points) on 4 vCPUs (Intel Xeon).", "r²SCAN single point with band energies, 3 runs (20 atoms, 72 k-points): from 8 s (bands at 1 k-point) to 33 s (bands at 53 k-points) on 16 vCPUs (AMD EPYC), summing to 52 s.", "r²SCAN DFPT permittivity and Born charges with their ground state (20 atoms, 54 k-points, 432-point k-mesh for the field's response in a reduced basis): 7.3 min on 16 vCPUs (AMD EPYC).", "BSE@r²SCAN singlet and triplet excitons with their ground state and RPA screening, 5 runs (20 atoms): from 94 s (18 k-points, 15 valence and 11 conduction bands, 396 empty bands in the screening, 50 eV screening cutoff) to 22 min (18 k-points, 33 valence and 38 conduction bands, 1,293 empty bands in the screening, 110 eV screening cutoff) on 16 vCPUs, summing to 41 min.", "BSE@G₀W₀@r²SCAN singlet exciton with its quasiparticle energies and ground state (20 atoms, 36 k-points, 15 valence and 11 conduction bands, 1,121 empty bands in the screening, 100 eV screening cutoff): 78 min on 16 vCPUs (AMD EPYC).", "r²SCAN+SOC single point with band energies (20 atoms, 24 k-points, with a search for the band edges over many further k-points): 25 s on 16 vCPUs (AMD EPYC).", "Together these used 37 vCPU-hours."]}}